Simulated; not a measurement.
{"formula": "BaPd2Bi2", "space_group": "P4/nmm", "property": "optical response and colour of a metal", "method": {"name": "r²SCAN+rVV10", "program": "dft", "known_error": "In our tests on 21 metals, its reflectance near 633 nm missed the measured one by 4 percentage points in the median, but by 19 to 28 in copper, TiN and AuAl₂, and in an earlier test by 38 in VN."}, "notes": ["The spectrum is that of independent particles, without local fields or spin–orbit coupling. The free electrons' damping isn't calculated, but taken as 0.1 eV. The transitions between bands are smeared by 0.1 eV, and their lifetimes, which would smooth peaks and dips, are left out.", "A reflectance is a flat surface's at normal incidence, and the colour is that of its mirror reflection in daylight. They and ε are means over polarisations. The film is free-standing and has that mean ε, and the sunlight is AM1.5G. The sphere is far smaller than the wavelength, and a value for a range is a mean over photon energy. The dip is the lowest clear local minimum from 390 to 750 nm, and its place is only rough.", "The lowest plasmon is taken as the first energy at which ε₁ rises through zero with an ε₂ under 2, or under 5 if that zero is sharp. The strongest peak of energy loss can lie far higher. Over 8 eV ε₁ often grazes zero, so the plasmon can be many eV wide, and another zero could have counted. Its energy hasn't been tested against measurement."], "structure": {"origin_choice": 2, "cell": {"a": 4.89, "c": 10.898}, "sites": [["Ba", "2c", 0.25, 0.25, 0.2411], ["Pd", "2a", 0.75, 0.25, 0], ["Pd", "2c", 0.25, 0.25, 0.6254], ["Bi", "2b", 0.75, 0.25, 0.5], ["Bi", "2c", 0.25, 0.25, 0.8781]], "relaxed_in": "r²SCAN+rVV10", "starting_structure": "a guess, made by putting other elements into another crystal's structure, and relaxing or resizing it with learned potentials"}, "values": {"unscreened_plasma_energy_of_free_electrons_eV": 3.98, "least_unscreened_plasma_energy_over_polarisations_eV": 1.79, "polarisation_of_plasmon_and_onset": "across c", "lowest_plasmon_eV": 10.64, "interband_onset_eV": null, "reflectance_percent": {"450 nm": 36, "550 nm": 34, "633 nm": 56, "650 nm": 58}, "permittivity_at_633_nm": {"ε1": -5.0, "ε2": 7.3}, "dip_in_reflectance": {"wavelength_nm": 510, "reflectance_percent": 27}, "interband_ε2": {"0.5 eV": 81, "0.75 eV": 38, "1 eV": 28, "1.25 eV": 18, "1.5 eV": 12, "2 eV": 6.7, "3 eV": 9.3, "5 eV": 7.0}, "plasmonic_quality_−ε1/ε2_at_633_nm": 0.68, "colour_CIELAB": {"L*": 68, "a*": 20, "b*": 4, "C*": 21}, "sunlight_absorbed_by_an_opaque_piece_percent": 43, "daylight_through_a_10_nm_film_percent": 56, "width_of_hyperbolic_range_eV": 0.0, "absorption_of_a_small_sphere_in_water_um2_per_um3": {"400 to 700 nm": 25, "700 to 1350 nm": 7.3}, "mean_interband_ε2_from_800_to_2500_nm": 31}, "ground_state": {"method": "r²SCAN+rVV10", "program": "dft", "energy_above_hull_meV_per_atom": 0, "magnetic_order": "none"}, "notes_on_the_results": {"notes": ["The free electrons' plasma energy is 3.98 eV (4.7 across c and 1.8 along c). The plasmon is given for light polarised across c, where the crystal conducts best. That polarisation's ε₁ first rises through zero at 2.25 eV, but with an ε₂ of 5.8 that is too damped to count as a plasmon. The lowest zero that is sharp, or has little loss, is the plasmon at 10.64 eV.", "Up to 8 eV, the mean ε₂ of the transitions between bands has a local peak of 9.3 at 2.9 eV. For light polarised across c, the ε₂ of the transitions between bands is already over 1 at 0.3 eV, the lowest energy that is looked at, so no onset is given. A clear window, in which it stays under 1 just above the plasmon, is looked for only where the plasmon lies under 5 eV.", "At 633 nm, depending on the polarisation, it reflects 54% across c and 59% along c, a contrast of 4 points by the unrounded values.", "Between 0.5 and 5 eV, a small sphere of it in water absorbs with its most prominent peak at 2.16 eV, where its cross-section for each volume is 38 μm² per μm³ and ε is −2.5 + 5.0i for the polarisation that absorbs most. By 5 eV that cross-section has risen further, to 62. The sphere's plasmon needs ε₁ near −3.5 and a small ε₂.", "From 5.89 eV to 6.51 eV, ε₁ is negative for one polarisation and positive for another, and that is the widest of several such stretches. But to count as hyperbolic it has to be larger in size than ε₂ in both, and no such range is 0.05 eV wide. Within that stretch it comes nearest at 6.41 eV, where ε is −1.1 + 6.5i across c and 1.1 + 6.8i along c."]}, "run_times": {"this_property": ["r²SCAN+rVV10 single point with independent-particle optics (10 atoms, 256 k-points, 128-point k-mesh for the optics, 180 bands, k·p interpolation between the k-points): 2.4 min on 4 vCPUs (AMD EPYC)."]}}